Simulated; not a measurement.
{"material": "amorphous Fe₄₄P₂₅Co₁₇Si₁₄", "nominal_atomic_percent": {"Co": 17.0, "Fe": 44.0, "P": 25.0, "Si": 14.0}, "how_its_cells_were_made": "The learned potential PET-OMat-S 1.0 cooled 4 melts of about 100 atoms (starting temperature 1500 to 1800 K) at 17 to 19 K/ps, with its pressure corrected to DFT's, to 45% of their starting temperature, and then to 300 K in a few ps. VASP, in r²SCAN at one k-point, with collinear spin from a ferromagnetic start, then relaxed each glass's atoms and volume at 0 K. So fast a quench leaves more disorder than a real glass has, and the composition may really crystallise or unmix.", "cell": "Number 3 of 4. One cell's values scatter about the glass's.", "atoms_in_the_cell": {"Co": 17, "Fe": 44, "P": 25, "Si": 14}, "structure": {"method": "A learned potential's quench, relaxed in r²SCAN by VASP.", "cubic_cell_side_angstrom": 10.536, "positions_angstrom": {"Co": [[1.12, 8.61, 2.38], [6.39, 8.31, 2.95], [9.7, 9.44, 5.41], [4.44, 6.87, 3.9], [1.43, 0.77, 2.51], [9.4, 1.03, 7.03], [9.13, 8.2, 3.12], [4.57, 6.32, 10.21], [9.76, 9.66, 0.98], [6.8, 1.23, 8.04], [1.92, 9.35, 5.7], [2.98, 7.86, 0.65], [1.17, 10.28, 7.88], [1.51, 2.15, 4.83], [2.06, 7.05, 4.72], [5.57, 8.68, 5.62], [4.36, 2.93, 0.62]], "Fe": [[6.59, 6.36, 5.51], [8.14, 2.63, 10.21], [5.79, 8.42, 0.31], [7.62, 8.07, 6.95], [5.67, 5.23, 8.1], [9.93, 8.26, 7.82], [1.11, 6.98, 9.48], [6.9, 3.74, 3.67], [4.6, 4.39, 4.42], [4.54, 2.64, 7.77], [9.57, 3.62, 8.18], [3.16, 1.01, 6.45], [9.49, 6.77, 0.82], [4.09, 9.85, 10.04], [1.43, 0.57, 10.31], [4.01, 0.9, 2.08], [0.73, 4.77, 4.6], [3.03, 5.57, 8.11], [7.97, 2.8, 6.08], [8.15, 5.32, 7.14], [2.53, 4.9, 0.58], [5.6, 2.15, 5.51], [8.72, 2.87, 2.35], [6.58, 1.81, 1.54], [6.97, 6.32, 1.05], [8.72, 5.49, 2.86], [1.83, 3.67, 6.98], [9.56, 0.59, 9.41], [4.69, 5.02, 1.98], [5.95, 9.27, 8.4], [7.43, 0.07, 5.75], [0.23, 5.67, 6.95], [3.7, 9.24, 7.44], [7.86, 5.23, 9.63], [2.6, 2.88, 9.23], [0.22, 2.98, 10.5], [9.61, 1.26, 4.44], [5.27, 0.08, 4.04], [8.25, 8.23, 9.56], [0.5, 4.78, 1.92], [7.31, 10.46, 10.35], [9.13, 6.9, 5.34], [2.72, 3.21, 2.84], [7.94, 10.5, 2.76]], "P": [[2.96, 5.38, 5.81], [4.32, 4.3, 9.51], [7.45, 1.66, 4.11], [3.14, 7.69, 9.03], [6.06, 4.23, 6.18], [0.54, 7.8, 6.02], [9.59, 6.34, 8.87], [10.24, 10.05, 3.2], [4.94, 2.8, 2.86], [0.39, 9.14, 9.7], [3.36, 2.98, 5.44], [7.64, 8.6, 4.72], [5.78, 10.14, 1.72], [8.99, 1.12, 1.02], [2.17, 2.36, 0.92], [5.31, 0.21, 6.62], [3.01, 0.69, 8.67], [4.64, 7.23, 1.8], [6.4, 7.0, 9.17], [3.64, 8.68, 4.7], [1.21, 6.78, 1.1], [0.66, 0.53, 5.92], [9.13, 4.44, 0.73], [8.2, 10.0, 7.94], [2.59, 9.88, 1.28]], "Si": [[2.88, 0.33, 4.12], [6.4, 4.03, 0.6], [0.25, 6.71, 3.36], [2.7, 5.47, 3.19], [10.29, 3.06, 6.0], [8.82, 4.63, 4.96], [7.13, 3.43, 8.29], [6.38, 5.95, 3.23], [7.9, 8.5, 1.29], [0.64, 1.95, 8.37], [1.02, 4.66, 9.09], [5.36, 1.34, 9.85], [4.96, 7.2, 7.18], [0.34, 2.81, 3.11]]}}, "density": {"method": "The volume that VASP's r²SCAN gave after the learned potential's quench.", "known_error": "Against 31 measured amorphous metals it was 3% high on average, and its root-mean-square error in a change was 9%.", "g_per_cm3": 6.57}}